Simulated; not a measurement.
{"formula": "Cr2VS4", "space_group": "C2/m", "property": "relaxed structure and formation energy", "method": {"name": "r²SCAN", "program": "dft", "known_error": "On compounds other than oxides and halides in our tests, it missed measured formation enthalpies by 0.06 eV per atom and volumes by 1.6% on average. Its competing phases and elements may have used any of our builds. Put on one zero, their energies agreed within 0.13 meV per atom in nine of ten, but about one magnetic run in fifty ended in another state."}, "notes": ["A learned potential took the relaxation's first steps, and DFT finished it. No distortion of lower symmetry was looked for, except any that an order of spins or orbitals brings, so the crystal may be unstable against one.", "The hull is built from a list of measured and predicted phases of these elements, in the same method. Most of those were relaxed by a learned potential and then loosely by DFT, which in a few left the potential's cell as it was.", "In our tests the cohesive energies of 22 transition metals missed by 0.4 eV per atom on average, and a compound carries its elements' errors in proportion.", "A label such as S1 counts that element's sites, in the structure's order.", "The formation energy is relative to antiferromagnetic bcc Cr, bcc V and orthorhombic S₈.", "The relaxed crystal is itself among the listed phases, one from the Materials Project.", "Its gap is called direct or indirect in the zone of the magnetic cell, which is twice as large as the crystal's primitive cell and folds its bands.", "r²SCAN can choose the wrong magnetic order, or give one to a crystal that really has none."], "caution": "Some of these results are doubtful; see the notes after them.", "structure": {"cell": {"a": 12.825, "b": 3.415, "c": 6.045, "beta": 117.54}, "sites": [["Cr", "4i", 0.2569, 0, 0.2724], ["V", "2a", 0, 0, 0], ["S", "4i", 0.128, 0, 0.4556], ["S", "4i", 0.3661, 0, 0.0309]], "relaxed_in": "r²SCAN", "before_relaxation": {"source": "a calculated one from the Alexandria database", "space_group": "C2/m", "cell": {"a": 12.526, "b": 3.417, "c": 6.099, "beta": 118.86}, "sites": [["Cr", "4i", 0.2585, 0, 0.275], ["V", "2a", 0, 0, 0], ["S", "4i", 0.1246, 0, 0.4473], ["S", "4i", 0.3678, 0, 0.0299]]}}, "values": {"formation_energy_eV_per_atom": -1.156, "energy_above_hull_meV_per_atom": 0, "cohesive_energy_eV_per_atom": 4.51, "band_gap_eV": 0.69, "gap_is_direct": false, "least_direct_gap_eV": 0.71, "density_g_per_cm3": 4.01, "volume_Å3_per_atom": 16.77, "magnetic_order": "antiferromagnetic", "kind_of_order_is_decided_in_this_method": true, "net_moment_μB_per_formula_unit": 0.0, "dimensions_of_bonding": 3, "is_polar": false, "nearest_neighbours_Å": {"Cr–S": 2.36, "V–S": 2.47}, "neighbours": {"Cr": "6 S at 2.36 to 2.47 Å and 1 V at 2.92 Å [CrS₆ octahedron, angles 84 to 94°]", "V": "6 S (2 at 2.47 and 4 at 2.49 Å) and 2 Cr at 2.92 Å [VS₆ octahedron, angles 87 to 93°]", "S1": "3 Cr (2 at 2.36 and 1 at 2.38 Å) and 1 V at 2.47 Å", "S2": "3 Cr (1 at 2.45 and 2 at 2.47 Å) and 2 V at 2.49 Å"}, "shortest_distances_of_other_pairs_Å": {"Cr–Cr": 3.31, "V–V": 3.42}, "lowest_mixture_of_other_formulas": [{"formula": "Cr2S3", "space_group": "R-3", "share_of_atoms": 0.714, "formation_energy_eV_per_atom": -1.044, "structure_is_from": "the Materials Project"}, {"formula": "VS", "space_group": "P6_3/mmc", "share_of_atoms": 0.286, "formation_energy_eV_per_atom": -1.319, "structure_is_from": "the Materials Project"}], "energy_above_that_mixture_meV_per_atom": -34}, "notes_on_the_results": {"notes": ["Through its 6 S, Cr shares a face with 1 V, edges with 6 Cr, and corners with 6 V. Through its 6 S, V shares faces with 2 Cr, edges with 2 V, and corners with 12 Cr.", "Learned potentials relaxed some other structures of this formula and put them higher, and DFT didn't calculate them, so one may still be lower. The nearest are in space groups Cm and Fd-3m, and are estimated to lie about 40 and 70 meV per atom higher.", "In its magnetic order, a distortion strains the crystal by up to 0.3% and shifts atoms by up to 0.04 Å, which is averaged out in the structure that is given.", "Without a U, the gap in r²SCAN of a compound with moments on an open d shell can be several times too narrow."]}, "run_times": {"relaxation_and_ground_state": ["The learned potential PET-OMat, first guess at the structure, which DFT may not use (7 atoms): 12 s on 4 vCPUs (AMD EPYC).", "r²SCAN single point, 3 runs (7 atoms): from 9 s (96 k-points, spin-polarised) to 11 s (80 k-points, spin-polarised) on 4 vCPUs (AMD EPYC), summing to 31 s.", "r²SCAN single point, 33 runs (spin-polarised): from 7 s (7 atoms, 384 k-points, light settings) to 21 s (14 atoms, 180 k-points) on 16 vCPUs (AMD EPYC), summing to 6.4 min.", "r²SCAN relaxation, 9 runs (spin-polarised): from 16 s (7 atoms, 160 k-points, 6 steps) to 30 s (14 atoms, 120 k-points, 7 steps) on 16 vCPUs (AMD EPYC), summing to 2.8 min.", "r²SCAN single point (7 atoms, 80 k-points, spin-polarised): 11 s on 4 vCPUs (AMD EPYC).", "r²SCAN single point (7 atoms, 768 k-points, spin-polarised): 13 s on 16 vCPUs (AMD EPYC).", "r²SCAN relaxation (7 atoms, 384 k-points, spin-polarised, 7 steps): 18 s on 16 vCPUs (AMD EPYC).", "r²SCAN single point with band energies, 3 runs (14 atoms, 180 k-points, spin-polarised): from 14 s (bands at 15 k-points) to 26 s (bands at 261 k-points) on 16 vCPUs (AMD EPYC), summing to 56 s.", "Together these used 2.9 vCPU-hours."]}}